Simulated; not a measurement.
{"formula": "WIr5Al4", "space_group": "P4/mmm", "property": "relaxed structure and formation energy", "method": {"name": "r²SCAN", "program": "our DFT code", "known_error": "On alloys and other crystals with few anions or none in our tests, it missed measured formation enthalpies by 0.05 eV per atom and volumes by 1.5% on average. Its competing phases and elements may have used any of our builds. Put on one zero, their energies agreed within 0.13 meV per atom in nine of ten, but about one magnetic run in fifty ended in another state."}, "notes": ["A learned potential took the relaxation's first steps, and DFT finished it. No distortion of lower symmetry was looked for, except any that an order of spins or orbitals brings, so the crystal may be unstable against one.", "The values with spin–orbit coupling rest on a further run, with no atom moved. All the others leave it out. In our tests on six compounds, our DFT code and VASP differed by 0.01 eV per atom on average in the coupling's effect on the formation energy.", "The hull is built from a list of measured and predicted phases of these elements, in the same method. Most of those were relaxed by a learned potential and then loosely by DFT, which in a few left the potential's cell as it was.", "In our tests the cohesive energies of 22 transition metals missed by 0.4 eV per atom on average, and a compound carries its elements' errors in proportion.", "The states at the Fermi level are averaged over about 0.1 eV.", "A label such as Ir1 counts that element's sites, in the structure's order.", "The formation energy is relative to bcc W, fcc Ir and fcc Al.", "Our list of phases has no other structure of this formula, so none was compared."], "values": {"formation_energy_eV_per_atom": -0.866, "energy_above_hull_meV_per_atom": 24, "cohesive_energy_eV_per_atom": 6.66, "band_gap_eV": 0.0, "states_at_fermi_level_per_eV_per_atom": 0.21, "unenhanced_sommerfeld_coefficient_mJ_per_K2_per_mol_of_atoms": 0.51, "density_g_per_cm3": 15.22, "volume_Å3_per_atom": 13.67, "magnetic_order": "none", "formation_energy_with_spin_orbit_eV_per_atom": -0.84, "band_gap_with_spin_orbit_eV": 0.0, "states_at_fermi_level_with_spin_orbit_per_eV_per_atom": 0.2, "dimensions_of_bonding": 3, "is_polar": false, "nearest_neighbours_Å": {"Ir–Al": 2.56, "W–Ir": 2.78}, "neighbours": {"W": "8 Ir at 2.78 Å and 4 W at 2.92 Å [cuboctahedron]", "Ir1": "8 Al at 2.57 Å and 6 Ir (4 at 2.92 and 2 at 3.05 Å)", "Ir2": "4 Al at 2.58 Å, 4 W at 2.78 Å and 5 Ir (4 at 2.92 and 1 at 3.11 Å)", "Ir3": "8 Al (4 at 2.56 and 4 at 2.59 Å) and 6 Ir (4 at 2.92, 1 at 3.05 and 1 at 3.11 Å)", "Al1": "8 Ir (4 at 2.58 and 4 at 2.59 Å) and 4 Al at 2.92 Å", "Al2": "8 Ir (4 at 2.56 and 4 at 2.57 Å) and 4 Al at 2.92 Å"}, "shortest_distances_of_other_pairs_Å": {"W–Al": 3.41}, "lowest_mixture_of_other_formulas": [{"formula": "IrAl", "space_group": "Pm-3m", "share_of_atoms": 0.8, "formation_energy_eV_per_atom": -1.037, "structure_is_from": "the Materials Project"}, {"formula": "WIr", "space_group": "Pmma", "share_of_atoms": 0.2, "formation_energy_eV_per_atom": -0.301, "structure_is_from": "the Materials Project"}], "energy_above_that_mixture_meV_per_atom": 24}, "structure": {"cell": {"a": 2.918, "c": 16.056}, "sites": [["W", "1a", 0, 0, 0], ["Ir", "1d", 0.5, 0.5, 0.5], ["Ir", "2h", 0.5, 0.5, 0.1163], ["Ir", "2h", 0.5, 0.5, 0.3098], ["Al", "2g", 0, 0, 0.2126], ["Al", "2g", 0, 0, 0.4043]], "relaxed_in": "r²SCAN", "before_relaxation": {"source": "a calculated one from the Alexandria database", "space_group": "P4/mmm", "cell": {"a": 2.91, "c": 16.609}, "sites": [["W", "1a", 0, 0, 0], ["Ir", "1d", 0.5, 0.5, 0.5], ["Ir", "2h", 0.5, 0.5, 0.1126], ["Ir", "2h", 0.5, 0.5, 0.3055], ["Al", "2g", 0, 0, 0.2103], ["Al", "2g", 0, 0, 0.4033]]}}, "notes_on_the_results": {"notes": ["No lower state came from starting with parallel or opposed spins. The first, coarse run had moments, which died in the relaxation."]}, "run_times": {"relaxation_and_ground_state": ["The learned potential PET-MAD, first guess at the structure, which DFT may not use (10 atoms): 13 s on 4 vCPUs (AMD EPYC).", "Our DFT code, r²SCAN single point, 6 runs (10 atoms): from 8 s (288 k-points, light settings) to 21 s (288 k-points, spin-polarised, light settings) on 4 vCPUs (AMD EPYC), summing to 92 s.", "Our DFT code, r²SCAN single point, 4 runs (20 atoms, 144 k-points, spin-polarised, light settings): 6 to 17 s each on 16 vCPUs (AMD EPYC), summing to 44 s.", "Our DFT code, r²SCAN relaxation, 2 runs (10 atoms, 324 k-points, spin-polarised, 6 steps): 7 to 14 s each on 16 vCPUs (AMD EPYC).", "Our DFT code, r²SCAN single point with band energies (10 atoms, 392 k-points, bands at 169 k-points): 9 s on 16 vCPUs (AMD EPYC).", "Our DFT code, r²SCAN single point with density of states (10 atoms, 162 k-points, 1,296-point k-mesh for the density of states): 17 s on 4 vCPUs (AMD EPYC).", "Our DFT code, r²SCAN+SOC single point with density of states (10 atoms, 162 k-points, 1,296-point k-mesh for the density of states): 21 s on 16 vCPUs (AMD EPYC).", "Together these used 33 vCPU-minutes."]}}